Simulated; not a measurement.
{"formula": "Na2PbHgBr6", "space_group": "R3", "property": "spin–orbit splittings at the band edges", "method": {"name": "r²SCAN with spin–orbit coupling", "program": "dft", "known_error": "In our tests on 11 semiconductors with no atom heavier than tellurium, r²SCAN's split-off energies were typically 5% under the measured ones (in Carrier and Wei, arXiv:cond-mat/0403409), while its gaps are usually too narrow, and its spin splittings have had only one test against measurement (Sakano et al., arXiv:1205.3005)."}, "notes": ["The bands, and so the gap, were made self-consistent with spin–orbit coupling, with no atom moved.", "Coordinates of k are in the reciprocal axes of the conventional cell.", "The remaining notes are on the crystal's structure and ground state.", "Without spin–orbit coupling, the gap in r²SCAN+rVV10 of a halide of Tl or Pb is typically about 10% too narrow.", "With spin–orbit coupling a gap in r²SCAN+rVV10 is usually too narrow, so it needn't be nearer the real one than the gap without."], "structure": {"cell": {"a": 7.313, "c": 19.88}, "sites": [["Na", "3a", 0, 0, 0], ["Na", "3a", 0, 0, 0.4972], ["Pb", "3a", 0, 0, 0.1946], ["Hg", "3a", 0, 0, 0.6932], ["Br", "9b", 0.0181, 0.3404, 0.7596], ["Br", "9b", 0.0289, 0.6595, 0.2646]], "relaxed_in": "r²SCAN+rVV10", "starting_structure": "a calculated one from the Alexandria database"}, "values": {"r²SCAN_gap_without_the_coupling_eV": 2.17, "r²SCAN_gap_with_the_coupling_eV": 2.06, "valence_top_at": "near k = (0, 0.44, 1.06)", "conduction_bottom_at": "near k = (0.47, 0.03, 0.49)", "valence_spin_splitting_meV": 17, "valence_spin_splitting_coefficient_α_eV_Å": 0.2, "conduction_spin_splitting_meV": 7, "conduction_spin_splitting_coefficient_α_eV_Å": 0.2}, "ground_state": {"method": "r²SCAN+rVV10", "program": "dft", "energy_above_hull_meV_per_atom": 43, "magnetic_order": "none"}, "notes_on_the_results": {"notes": ["Without the coupling, neither edge is a threefold level that lies clear of the other bands, so no split-off energy is given.", "Spins at the valence edge: the band's two branches lie 17 meV apart. The edge lies 0.058 Å⁻¹ from the zone-boundary point k = (0, 0.5, 1), where time reversal makes them meet, and 4.0 meV higher than the band there. Near that point they part by 2αk, with a linear coefficient α of 0.20 eV Å roughly along [2 3 1], 0.10 roughly along [1 2 −1], and next to nothing at right angles to both. The spins mix Rashba's pattern with Dresselhaus's. Their component along any one axis makes up at most 78% of their squared length, with each direction of k weighted by its splitting squared. The points that are equivalent to it, or nearly, have other axes, and over them all the share is 47%. Rashba's pattern makes up 59% of the spins' squared length, with the same weights.", "Spins at the conduction edge: the band's two branches lie 7.4 meV apart. The edge lies 0.028 Å⁻¹ from the zone-boundary point k = (0.5, 0, 0.5), where time reversal makes them meet, and under 1 meV lower than the band there. Near that point they part by 2αk, with a linear coefficient α of 0.20 eV Å roughly along [3 1 1], 0.10 roughly along [1 3 0], and next to nothing at right angles to both. The edge's offset is partly in a direction with less splitting, and parts the levels only as 0.019 Å⁻¹ would at the largest α. The spins mix Rashba's pattern with a radial one. Their component along any one axis makes up at most 78% of their squared length, with each direction of k weighted by its splitting squared. The points that are equivalent to it, or nearly, have other axes, and over them all the share is 41%. Rashba's pattern makes up 27% of the spins' squared length, with the same weights."]}, "run_times": {"this_property": ["r²SCAN single point, 2 runs (10 atoms): 13 s (50 k-points) and 22 s (5×5×5 k-mesh) on 4 vCPUs (Intel Xeon).", "r²SCAN single point with band energies, 2 runs (10 atoms, 50 k-points): 24 s (bands at 29 k-points) and 27 s (bands at 42 k-points) on 4 vCPUs (Intel Xeon).", "r²SCAN+SOC single point with band energies (10 atoms, 50 k-points, with a search for the band edges over many further k-points): 32 s on 16 vCPUs (Intel Xeon).", "Together these used 14 vCPU-minutes."]}}